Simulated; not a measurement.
{"formula": "HfZrSe4", "space_group": "C2/m", "property": "orbital make-up of the electronic states", "method": {"name": "r²SCAN+rVV10, with Löwdin's projections of the states", "program": "our DFT code", "known_error": "In our tests on 61 crystals, our DFT code and VASP agreed within 0.05 eV on a centre and 1 point on a share nine times in ten, but another choice of orbitals often changes a share by 10 to 60% of itself, and typically moves a centre by 0.1 eV, or by 0.3 for an early metal's d and 0.7 for a metal's p."}, "notes": ["Our DFT code projects the states on free atoms' orbitals, made orthogonal by Löwdin's method, and our own script averages over energy, so counts and shares are approximate.", "A shell's centre is the mean energy of the middle 80% of its filled states, over all its element's atoms, and its marks are the means around their 10% and 90% points. Its count includes its share of the bonds, so a formally empty shell has one too.", "Energies are from the valence-band top, and states are counted down to −17 eV. A shell may have gaps between its marks, so its centre is a mean and needn't be a level. Weight in a distant band can pull a mark far out, and the centre too.", "The shares of the highest filled and the lowest empty state are means over any states that are degenerate with them. Those within 0.3 eV can differ, since a flatter band nearby can outweigh that state.", "The rest of the states lies in shells that aren't named, such as most elements' outer s, or in no orbital, as between the atoms. Most metals' empty p shells aren't projected on, so their neighbours' counts and shares take in part of that weight.", "These states are calculated without spin–orbit coupling, which would split Hf 5d and Se 4p.", "The remaining notes are on the crystal's structure and ground state.", "With spin–orbit coupling a gap in r²SCAN+rVV10 is usually too narrow, so it needn't be nearer the real one than the gap without."], "caution": "The crystal's structure or ground state is in some doubt; see the notes after the results.", "values": {"filled_shells": {"Hf 5d": {"electrons_per_atom": 2.7, "centre_eV": null, "lower_mark_eV": null, "upper_mark_eV": -1.7}, "Zr 4d": {"electrons_per_atom": 2.6, "centre_eV": null, "lower_mark_eV": null, "upper_mark_eV": -1.6}, "Se 4p": {"electrons_per_atom": 4.5, "centre_eV": -2.52, "lower_mark_eV": -4.1, "upper_mark_eV": -1.0}}, "shares_within_0.3_eV_of_the_valence_band_top_percent": {"Se 4p": 94, "Zr 4d": 2, "Hf 5d": 2, "the rest": 2}, "shares_within_0.3_eV_of_the_conduction_band_bottom_percent": {"Zr 4d": 47, "Hf 5d": 30, "Se 4p": 17, "the rest": 6}, "shares_of_the_highest_filled_state_percent": {"Se 4p": 98, "the rest": 2}, "shares_of_the_lowest_empty_state_percent": {"Zr 4d": 51, "Hf 5d": 28, "Se 4p": 15, "the rest": 6}}, "structure": {"cell": {"a": 12.894, "b": 3.772, "c": 6.534, "beta": 99.74}, "sites": [["Hf", "2a", 0, 0, 0], ["Zr", "2d", 0, 0.5, 0.5], ["Se", "4i", 0.1232, 0, 0.3718], ["Se", "4i", 0.3773, 0, 0.1231]], "relaxed_in": "r²SCAN+rVV10", "starting_structure": "a calculated one from the Alexandria database"}, "ground_state": {"method": "r²SCAN+rVV10", "program": "our DFT code", "energy_above_hull_meV_per_atom": 10, "magnetic_order": "none"}, "notes_on_the_results": {"notes": ["Part of Hf 5d lies far down, among the s bands, which pull its lower mark down to −10.7 eV, and can pull its centre too, which comes out at −3.52 eV, so neither is given as a value.", "Part of Zr 4d lies far down, among the s bands, which pull its lower mark down to −9.2 eV, and can pull its centre too, which comes out at −3.17 eV, so neither is given as a value.", "The remaining notes are on the crystal's structure and ground state.", "Another structure of this formula, one built by analogy in space group P2/m, lies 9 meV per atom below the crystal.", "At its size, the gap in r²SCAN+rVV10 is typically 20 to 40% too narrow, by our tests, and can be under half the real one."]}, "run_times": {"this_property": ["Our DFT code, r²SCAN+rVV10 single point with density of states (6 atoms, 320 k-points, 2,025-point k-mesh for the density of states): 27 s on 16 vCPUs (AMD EPYC)."]}}